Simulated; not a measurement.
{"material": "amorphous SiO₂/largely crystalline HfO₂ with an oxide layer of 75% Zr and 25% Sn", "family": "dipole layers between amorphous silica and largely crystalline hafnia", "design": {"dopant": "Zr", "codopant": "Sn", "share": 25}, "added_cations_1e14_per_cm2": {"Sn": 1.81, "Zr": 5.44}, "method": "Learned potentials made this structure. NEP89 quenched the two films, and PET-MAD relaxed them, and then, with every mass set to 25 u, melted the middle of the stack at 5000 K, held it at 3200 K for 4.5 ps, cooled it to 1400 K in 9 ps and then to 100 K, and relaxed it. r²SCAN at 500 eV (PAW, Γ point, dipole correction) then relaxed it for up to 12 steps, towards 0.12 eV/Å. Atoms tagged 0 stayed where the potentials put them, and those tagged 2 moved as one body. The undoped stacks' and crystalline oxides' values were calculated beforehand in the DFT code, with the same PAW files. A threshold shift is the vacuum step of a blank, which is the same stack with a layer of HfO₂, less this stack's.", "check_against_measurements": "This method missed its check: for six elements, differences between mean shifts were 0.32 V off, where 0.25 was allowed and predicting no change gives 0.44. That supports a large change's direction, and not its size. The other quantities are unchecked. No measured shift was compared for Sn. No measured shift was compared for Zr.", "limits": "There is no silicon channel, gate metal or fixed charge, and the layer was put at the interface by hand. The potentials have no explicit long-range electrostatics. PET-MAD's energies favour large dipoles more than r²SCAN's do, so it probably exaggerates differences between layers. The slab's free faces can set its gap. The melt's height is fixed by an assumed volume for each oxide, which the added thickness mostly repeats.", "note": "This is one small glass. Its step scatters from glass to glass by 0.6 to 1.2 V, depending on the layer, so only the mean of many is a prediction. A state's shares are as the DFT code divides it among the atoms, and another division would give other shares.", "zero_of_the_shifts": "The blank only adds HfO₂ to HfO₂, which should shift nothing, yet its vacuum step lies 0.26 ± 0.05 V from that of the stack with no layer, for an unknown cause. So the zero of these shifts is unsure by about that much, and those from the blank were mostly more negative than the measured ones. This layer's mean shift is negative from the blank and positive from the stack with no layer, so the calculation doesn't show which way it moves a threshold.", "threshold_shift_of_all_cells_V": {"mean": -0.15, "standard_error": 0.069, "cells": 124, "mean_from_the_stack_with_no_layer": 0.107}, "r2SCAN": {"vacuum_step_hafnia_less_silica_eV": -1.889, "slab_gap_eV": 3.873, "highest_filled_state_shares": {"O": 0.96, "Si": 0.03, "Hf": 0.0, "Zr": 0.0, "Sn": 0.0}, "lowest_empty_state_shares": {"O": 0.53, "Si": 0.02, "Hf": 0.06, "Zr": 0.14, "Sn": 0.26}, "threshold_shift_V": 1.155, "largest_force_left_eV_per_angstrom": 0.108, "dopants": {"Sn": {"effective_coordination_number": 4.71, "oxygen_bond_angstrom": 2.0, "share_of_its_oxygens_on_Si": 0.38, "share_of_its_oxygens_on_Hf": 0.38}, "Zr": {"effective_coordination_number": 5.33, "oxygen_bond_angstrom": 2.095, "share_of_its_oxygens_on_Si": 0.24, "share_of_its_oxygens_on_Hf": 0.6}}, "Si_O_Si_bridges": 43, "oxygens_on_one_Si": 10, "O_O_bonds": 0}, "structure_from_the_learned_potentials": {"cell_angstrom": [10.5, 10.5, 29.0], "elements": "O O Si O O O O O O O Si O O O Si Si O O Si Si O O Si Si O O Si O Si Si O Si Si Si Si Si O Si Si O Si O Si O O O O O Si O O O O O O Si O O O O O O O Si O O Si O O O O O O Hf Hf Hf O O O Hf O O O O O Hf O O O Hf Hf Hf O O O Hf O O O O O Hf O O O O O O O Hf O O O O Hf O Hf O O Hf Hf O O O Hf O O O O O Hf O Hf Hf Hf Hf O Hf O O O Hf O Hf O Zr Zr O O Zr O O O O Zr Sn O O O O Sn Zr O O O O O Zr", "tags": "101000101101001011110110100000111000111111111010111100001000001000010111221122212111221111121222212112122121221211111212211122222221111211122221111111111111111111111111", "positions_angstrom": [[8.561, 8.645, 9.981], [10.096, 2.97, 5.993], [2.778, 1.726, 12.435], [10.276, 7.886, 8.116], [8.275, 9.634, 7.473], [0.673, 5.413, 7.235], [5.512, 4.593, 10.621], [6.567, 9.819, 5.328], [1.165, 6.352, 9.676], [1.927, 0.369, 12.184], [7.968, 6.648, 6.342], [6.235, 8.023, 14.359], [10.433, 0.871, 7.538], [6.603, 4.826, 8.334], [7.182, 7.35, 13.228], [10.237, 1.318, 5.983], [3.959, 6.552, 11.326], [6.846, 2.472, 9.733], [7.641, 1.813, 11.021], [1.549, 5.172, 10.706], [8.426, 7.992, 5.486], [3.481, 2.115, 11.038], [5.183, 5.612, 11.814], [3.906, 7.888, 7.892], [2.048, 8.434, 11.259], [9.047, 0.356, 5.359], [1.273, 0.52, 8.369], [5.052, 3.951, 6.513], [8.095, 9.594, 5.86], [8.754, 8.41, 8.425], [2.689, 2.933, 17.375], [3.651, 8.132, 11.094], [3.099, 2.74, 9.594], [2.573, 0.771, 5.829], [4.541, 2.48, 6.964], [5.128, 10.182, 5.993], [0.152, 4.816, 14.204], [1.177, 9.783, 11.229], [8.632, 9.414, 11.394], [8.1, 8.516, 12.606], [6.76, 4.112, 9.746], [4.252, 8.92, 12.413], [0.49, 3.204, 13.963], [2.703, 4.281, 9.938], [1.756, 5.724, 12.206], [2.347, 10.496, 7.264], [9.193, 2.219, 10.694], [4.578, 6.407, 7.743], [9.483, 3.675, 10.028], [0.268, 4.195, 10.809], [6.375, 6.677, 12.021], [8.19, 4.614, 10.352], [7.896, 7.128, 7.911], [5.435, 1.147, 6.675], [3.135, 2.264, 6.167], [9.962, 4.317, 6.956], [7.693, 0.21, 11.203], [4.354, 2.448, 8.57], [2.32, 7.533, 7.654], [6.473, 6.124, 5.985], [8.878, 5.3, 6.232], [1.109, 0.936, 5.148], [4.046, 8.413, 9.492], [0.96, 6.769, 8.129], [9.624, 3.639, 8.402], [4.681, 8.892, 6.879], [5.628, 5.337, 7.136], [1.823, 1.949, 8.972], [3.78, 10.468, 5.069], [4.011, 1.571, 13.478], [9.565, 2.498, 13.734], [1.028, 10.105, 9.644], [5.799, 5.542, 21.92], [7.054, 2.04, 23.501], [8.683, 3.841, 18.502], [5.527, 2.016, 19.79], [8.522, 5.544, 22.107], [5.8, 2.041, 21.919], [5.762, 0.291, 23.876], [3.719, 4.448, 16.725], [5.76, 7.297, 23.876], [1.975, 8.626, 17.682], [7.212, 1.955, 14.91], [9.62, 3.536, 20.243], [0.507, 3.792, 23.868], [9.638, 7.292, 22.394], [7.341, 10.064, 16.887], [4.906, 1.593, 18.012], [4.565, 3.795, 20.3], [3.565, 7.402, 18.248], [6.213, 8.471, 16.322], [7.056, 9.039, 23.501], [7.04, 0.552, 19.708], [3.274, 2.043, 22.116], [5.802, 9.037, 21.918], [9.636, 3.792, 22.393], [0.508, 0.292, 23.869], [10.097, 5.507, 18.298], [8.524, 9.041, 22.108], [10.124, 7.376, 20.187], [6.875, 2.439, 12.293], [4.386, 7.295, 22.406], [5.087, 3.16, 15.773], [8.203, 7.29, 23.924], [2.948, 3.792, 23.928], [10.295, 2.296, 18.024], [5.76, 3.794, 23.876], [2.2, 7.51, 19.883], [8.201, 3.792, 23.92], [1.799, 9.041, 23.501], [2.342, 10.409, 15.642], [0.506, 7.292, 23.869], [4.875, 7.261, 20.13], [4.201, 7.859, 15.986], [8.862, 7.205, 18.556], [10.194, 0.272, 16.206], [0.727, 2.196, 19.847], [0.55, 5.536, 21.912], [0.773, 2.632, 15.476], [1.8, 5.54, 23.5], [7.055, 5.542, 23.501], [10.027, 8.956, 18.045], [4.543, 0.233, 20.345], [1.644, 0.548, 18.904], [9.637, 0.293, 22.395], [3.272, 9.045, 22.116], [2.947, 0.293, 23.931], [3.272, 5.544, 22.114], [0.546, 2.04, 21.914], [8.203, 0.291, 23.923], [4.388, 0.293, 22.407], [9.918, 0.229, 20.176], [6.077, 1.31, 16.492], [0.896, 9.118, 19.603], [5.884, 9.267, 19.871], [4.388, 3.795, 22.404], [6.851, 3.499, 19.293], [5.784, 5.324, 19.734], [2.87, 5.224, 15.183], [0.549, 9.037, 21.914], [8.52, 2.041, 22.107], [1.801, 2.042, 23.5], [2.946, 7.292, 23.929], [1.143, 5.672, 19.647], [7.714, 8.701, 19.233], [0.868, 9.003, 16.068], [3.867, 9.181, 14.434], [4.992, 4.666, 13.123], [0.134, 7.084, 15.493], [1.625, 1.418, 16.909], [2.002, 8.208, 14.341], [5.243, 10.255, 15.489], [7.898, 1.917, 17.513], [7.945, 7.144, 16.652], [8.591, 0.115, 18.476], [9.092, 5.826, 15.45], [1.731, 2.866, 12.99], [1.758, 3.832, 19.973], [4.963, 5.694, 17.901], [8.758, 4.099, 16.353], [1.613, 6.244, 14.094], [5.589, 2.858, 13.721], [2.443, 5.714, 18.029], [8.061, 6.147, 13.86], [7.674, 5.756, 19.2], [10.181, 9.67, 11.81], [5.141, 8.786, 18.09], [9.115, 2.059, 15.67]]}, "structure_after_r2SCAN": {"cell_angstrom": [10.5, 10.5, 29.0], "elements": "O O Si O O O O O O O Si O O O Si Si O O Si Si O O Si Si O O Si O Si Si O Si Si Si Si Si O Si Si O Si O Si O O O O O Si O O O O O O Si O O O O O O O Si O O Si O O O O O O Hf Hf Hf O O O Hf O O O O O Hf O O O Hf Hf Hf O O O Hf O O O O O Hf O O O O O O O Hf O O O O Hf O Hf O O Hf Hf O O O Hf O O O O O Hf O Hf Hf Hf Hf O Hf O O O Hf O Hf O Zr Zr O O Zr O O O O Zr Sn O O O O Sn Zr O O O O O Zr", "tags": "101000101101001011110110100000111000111111111010111100001000001000010111221122212111221111121222212112122121221211111212211122222221111211122221111111111111111111111111", "positions_angstrom": [[8.556, 8.6, 9.979], [10.096, 2.97, 5.993], [2.854, 1.57, 12.34], [10.276, 7.886, 8.116], [8.275, 9.634, 7.473], [0.673, 5.413, 7.235], [5.454, 4.372, 10.546], [6.567, 9.819, 5.328], [1.139, 6.29, 9.657], [2.003, 0.213, 12.136], [7.968, 6.648, 6.342], [6.262, 7.614, 14.185], [10.433, 0.871, 7.538], [6.603, 4.826, 8.334], [7.26, 7.09, 13.026], [10.237, 1.318, 5.983], [4.003, 6.436, 11.212], [6.885, 2.336, 9.611], [7.687, 1.706, 10.92], [1.523, 5.09, 10.657], [8.426, 7.992, 5.486], [3.557, 1.981, 10.959], [5.218, 5.478, 11.686], [3.906, 7.888, 7.892], [2.065, 8.316, 11.176], [9.047, 0.356, 5.359], [1.273, 0.52, 8.369], [5.052, 3.951, 6.513], [8.095, 9.594, 5.86], [8.754, 8.41, 8.425], [2.789, 2.525, 17.088], [3.668, 8.015, 11.026], [3.105, 2.688, 9.58], [2.573, 0.771, 5.829], [4.541, 2.48, 6.964], [5.128, 10.182, 5.993], [0.152, 4.489, 14.031], [1.205, 9.669, 11.176], [8.663, 9.325, 11.401], [8.144, 8.366, 12.577], [6.744, 3.977, 9.679], [4.281, 8.762, 12.347], [0.498, 2.899, 13.743], [2.687, 4.21, 9.926], [1.816, 5.632, 12.133], [2.347, 10.496, 7.264], [9.233, 2.094, 10.57], [4.578, 6.407, 7.743], [9.472, 3.601, 10.009], [0.229, 4.139, 10.818], [6.472, 6.504, 11.762], [8.144, 4.471, 10.359], [7.896, 7.128, 7.911], [5.435, 1.147, 6.675], [3.135, 2.264, 6.167], [9.962, 4.317, 6.956], [7.726, 0.128, 11.252], [4.354, 2.448, 8.57], [2.32, 7.533, 7.654], [6.473, 6.124, 5.985], [8.878, 5.3, 6.232], [1.109, 0.936, 5.148], [4.078, 8.402, 9.469], [0.96, 6.769, 8.129], [9.624, 3.639, 8.402], [4.681, 8.892, 6.879], [5.628, 5.337, 7.136], [1.806, 1.933, 8.982], [3.78, 10.468, 5.069], [4.068, 1.478, 13.405], [9.594, 2.179, 13.458], [1.029, 10.066, 9.617], [5.951, 5.073, 21.665], [7.206, 1.571, 23.246], [8.802, 3.389, 18.243], [5.658, 1.567, 19.531], [8.674, 5.076, 21.852], [5.952, 1.572, 21.664], [5.914, -0.177, 23.621], [3.818, 4.066, 16.528], [5.912, 6.828, 23.621], [2.061, 8.193, 17.492], [7.254, 1.545, 14.643], [9.743, 3.102, 20.001], [0.659, 3.324, 23.613], [9.79, 6.824, 22.14], [7.422, 9.645, 16.625], [5.001, 1.211, 17.761], [4.7, 3.343, 20.049], [3.67, 6.984, 18.048], [6.283, 8.041, 16.128], [7.208, 8.57, 23.246], [7.168, 0.107, 19.412], [3.426, 1.574, 21.861], [5.954, 8.569, 21.663], [9.788, 3.324, 22.138], [0.66, -0.177, 23.614], [10.221, 5.049, 18.036], [8.676, 8.573, 21.853], [10.238, 6.918, 19.927], [6.934, 2.419, 12.149], [4.538, 6.826, 22.151], [5.28, 2.885, 15.63], [8.355, 6.822, 23.67], [3.1, 3.324, 23.673], [10.401, 1.907, 17.79], [5.912, 3.326, 23.622], [2.307, 7.064, 19.679], [8.353, 3.324, 23.665], [1.951, 8.573, 23.246], [2.375, 10.022, 15.478], [0.658, 6.824, 23.614], [5.005, 6.812, 19.915], [4.253, 7.422, 15.831], [8.982, 6.741, 18.296], [10.201, -0.128, 16.013], [0.838, 1.758, 19.604], [0.702, 5.068, 21.657], [0.775, 2.236, 15.219], [1.952, 5.072, 23.245], [7.207, 5.074, 23.246], [10.129, 8.507, 17.787], [4.69, -0.222, 20.094], [1.734, 0.128, 18.628], [9.789, -0.175, 22.14], [3.424, 8.576, 21.861], [3.1, -0.176, 23.676], [3.424, 5.075, 21.859], [0.699, 1.572, 21.659], [8.355, -0.178, 23.668], [4.54, -0.175, 22.152], [10.037, -0.234, 19.918], [6.165, 0.91, 16.244], [1.007, 8.674, 19.359], [6.04, 8.822, 19.633], [4.54, 3.326, 22.149], [6.977, 3.057, 19.039], [5.915, 4.875, 19.49], [2.902, 4.793, 15.006], [0.701, 8.569, 21.659], [8.672, 1.573, 21.852], [1.953, 1.573, 23.245], [3.098, 6.824, 23.674], [1.249, 5.219, 19.406], [7.848, 8.249, 18.952], [0.882, 8.61, 15.923], [3.872, 8.814, 14.343], [5.073, 4.6, 13.052], [0.148, 6.692, 15.378], [1.664, 1.056, 16.666], [2.018, 7.844, 14.24], [5.273, 9.853, 15.344], [8.012, 1.492, 17.236], [7.981, 6.704, 16.428], [8.717, -0.33, 18.168], [9.103, 5.431, 15.206], [1.78, 2.713, 12.802], [1.882, 3.377, 19.716], [5.076, 5.293, 17.692], [8.778, 3.697, 16.094], [1.641, 5.89, 14.032], [5.651, 2.743, 13.579], [2.555, 5.29, 17.814], [8.178, 5.872, 13.579], [7.804, 5.309, 18.959], [10.219, 9.568, 11.795], [5.238, 8.361, 17.89], [9.143, 1.64, 15.371]]}, "run_times": ["melt and quench of 2 cells with the learned potential PET-MAD, 64 runs (168 atoms): 4,384 to 7,392 s each on 4 vCPUs (AMD EPYC).", "r²SCAN relaxation, 128 runs (168 atoms): 112 to 1,447 s each on 16 vCPUs (AMD EPYC, Intel Xeon).", "HSE06 single point, 4 runs (168 atoms): 461 to 690 s each on 16 vCPUs (AMD EPYC, Intel Xeon)."]}